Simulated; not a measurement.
{"guest": "Cl", "face": "Ni(111)", "about": "Cl on the face and between the atoms under it. That bears on whether it gathers at the face of a growing film of Ni, or is buried in it.", "coverage": "1 Cl atom in the cell, or 2.1 on each nm²", "method": "Plane-wave PAW DFT in VASP 6.6.1, with its usual datasets at 450 eV. rev-vdW-DF2 made the structures, from the proposals of the learned potential PET-MAD. RPBE, BEEF-vdW and r²SCAN+rVV10 are single points on those, with all lengths scaled to each one's own lattice. The face is an ideal one, in a small cell with no other defect, and energies are electronic unless they say otherwise. The slab is Ni54, 10.1 Å thick with its lowest 18 atoms held, in a cell of 0.48 nm² by 23.6 Å. Its k-mesh is 3×3 for structures and 5×5 for energies, which are extrapolated from a Gaussian smearing of 0.2 eV, and have a dipole correction. The slab is a ferromagnet in every run, and rev-vdW-DF2's nonlocal term has its form for spin. Against rev-vdW-DF2's, lengths are +1.8% in RPBE, +1.2% in BEEF-vdW, -0.6% in r²SCAN+rVV10. A depth is measured from the surface that a ball of radius 4 Å traces as it rolls over the film's nuclei. An atom is on the face where that is negative, shallow down to 2.15 Å, and deep from there to 4.3 Å.", "search": "PET-MAD relaxed 45 starts of the atom, on the face and under it, and found 5 minima that leave the other atoms on their sites. DFT relaxed the lowest few of each zone, and also started in up to three shallow holes where PET-MAD has no minimum. A zone's state is the lowest that ended there. Any structure in which whole planes of the film had slid was set aside, even if lower, since these values are for the unfaulted film.", "known_errors": ["Our check against measurements, mostly quoted ones, had only lone atoms in pure metals, with no halogen and only two on a lattice site. It added the interstitials' zero-point energies. For the deepest H's energy against the enthalpy of solution in the bulk, in 14 cases (H), rev-vdW-DF2 was off by a mean 0.11 eV (24% of their mean size), and by 21% in the changes between them, which met our mark. The first figure is 42% in RPBE, 52% in BEEF-vdW and 23% in r²SCAN+rVV10. For the face's state against the deepest, beside the enthalpy of segregation, in 15 cases (C, S, Si and H), rev-vdW-DF2 was off by a mean 0.29 eV (23% of their mean size), and by 56% in the changes between them, which missed our mark. The first figure is 25% in RPBE, 25% in BEEF-vdW and 30% in r²SCAN+rVV10. Those on a lattice site were off by 0.70 eV (50%) and 0.75 eV (79%), against measurements that we had marked beforehand as weak.", "In random samples, the differences between a case's states and tops moved by a mean 0.01 eV (1% of their mean size) and at most 0.10 eV, in 174 cases, with two more k-points each way in rev-vdW-DF2. Lone atoms' formation energies then moved by a mean 0.01 eV (1% of their mean size) and at most 0.14 eV, in 171 cases. The Bader charges' grid wasn't tested.", "Our DFT code, a second code with its own datasets, differed on the energies between states and tops by a mean 0.02 eV (1% of their mean size) and at most 0.14 eV, in 122 cases, and in r²SCAN+rVV10 by a mean 0.02 eV (1% of their mean size) and at most 0.15 eV, in 122 cases. It didn't repeat the formation energies.", "On lattice sites, a larger slab moved those differences in rev-vdW-DF2 by a mean 0.11 eV (13% of their mean size) and at most 0.53 eV, in 18 cases, and the formation energies by a mean 0.09 eV (5% of their mean size) and at most 0.59 eV, in 20 cases.", "Between the atoms, a larger slab moved those differences in rev-vdW-DF2 by a mean 0.08 eV (4% of their mean size) and at most 0.37 eV, in 9 cases, and the formation energies by a mean 0.05 eV (4% of their mean size) and at most 0.20 eV, in 9 cases.", "With three times the starts, on the same potential, 1 of 119 states and 1 of 15 tops were new or over 0.05 eV lower."], "states": {"on the face": {"formation_energy_eV": {"from": "HCl less ½ H2, in the gas", "rev-vdW-DF2": -1.4, "RPBE": -0.91, "BEEF-vdW": -1.18, "r²SCAN+rVV10": -1.59, "range": "0.68 eV, 54% of their mean size", "signs": "agree"}, "in_rev-vdW-DF2": {"depth_Å": -2.0, "height_over_the_clean_face's_outermost_atoms_Å": 1.78, "nearest_neighbours_Å": {"Ni": [2.27, 2.28, 2.28]}, "bader_charge_e": -0.44, "largest_move_of_a_film_atom_Å": 0.07, "strain_energy_of_the_film_without_its_guests_on_the_structures_mesh_eV": 0.07, "change_of_the_cell's_moment_μB": 0.0, "wavenumbers_cm-1": "133 137 233", "it_and_its_neighbours_Å": "Cl 0.00 0.00 1.78; Ni 1.27 0.74 0.05; Ni -1.27 0.74 0.05; Ni 0.00 -1.47 0.05"}}, "shallow": "No minimum was found that leaves the other atoms on their sites. DFT's starts there ended 2 on the face.", "deep": "No minimum was found that leaves the other atoms on their sites. DFT's starts there ended 2 with one of the film's atoms moved by over 1.5 Å. The lowest structure at that depth, with one of the film's atoms moved by over 1.5 Å, lies +5.35 eV from the state on the face, in rev-vdW-DF2 on the structures' mesh."}, "run_times": ["rev-vdW-DF2 single points on a crystal at several volumes in VASP (1 atoms): 356 s on 16 vCPUs (AMD EPYC).", "RPBE single points on a crystal at several volumes in VASP (1 atoms): 41 s on 16 vCPUs (AMD EPYC).", "BEEF-vdW single points on a crystal at several volumes in VASP (1 atoms): 380 s on 16 vCPUs (AMD EPYC).", "r²SCAN+rVV10 single points on a crystal at several volumes in VASP (1 atoms): 106 s on 16 vCPUs (AMD EPYC).", "a search with the learned potential PET-MAD, 3 runs (54 to 55 atoms): 19 to 215 s each on 16 vCPUs (AMD EPYC, Intel Xeon).", "rev-vdW-DF2 relaxation of a slab in VASP, with the learned potential PET-MAD choosing the steps, 9 runs (54 to 55 atoms): 1,736 to 13,255 s each on 16 vCPUs (AMD EPYC, Intel Xeon).", "rev-vdW-DF2 single point on a slab in VASP, with Bader's charges by critic2, 3 runs (54 to 55 atoms): 1,315 to 4,289 s each on 16 vCPUs (AMD EPYC, Intel Xeon).", "RPBE, BEEF-vdW and r²SCAN+rVV10 single points on a slab in VASP, 2 runs (54 to 55 atoms): 8,553 to 14,018 s each on 16 vCPUs (AMD EPYC).", "rev-vdW-DF2 test for spin, force constants of a guest, and single point without it in VASP (55 atoms): 3,520 s on 16 vCPUs (AMD EPYC).", "rev-vdW-DF2 relaxation of a molecule, and its single points in four functionals, in VASP, 2 runs (2 atoms): 132 to 182 s each on 16 vCPUs (AMD EPYC)."]}